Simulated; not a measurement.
{"formula": "La2MnZnC", "space_group": "P4/mmm", "property": "plasma frequency and Fermi velocity", "method": {"name": "r²SCAN", "program": "The DFT code and BoltzTraP2 26.3.1", "known_error": "In our tests on 28 metals, its plasma frequencies missed the measured ones by 13% in the median and were mostly too high, most of all in the magnets Fe and FeSn, at 1.7 and 2.6 times the measured."}, "notes": ["BoltzTraP2 interpolated the bands from 100 irreducible k-points. The sums over the Fermi surface are at 300 K, without spin–orbit coupling. The plasma frequency is Drude's, unscreened. All electrons are taken to have one mean free path λ, which isn't calculated. Correlations that make electrons heavier are left out.", "These are the figures of the magnetic order that is given, and can change much with that order.", "The remaining notes are on the crystal's structure and ground state.", "r²SCAN can give a metal moments that are too large, or that the real one lacks, and can choose the wrong order."], "values": {"plasma_frequency_eV": 2.54, "rms_fermi_velocity_1e5_m_per_s": 2.71, "resistivity_times_mean_free_path_1e-16_ohm_m2": 22.6, "lowest_plasma_frequency_eV": 1.89, "highest_plasma_frequency_eV": 2.8, "resistivity_times_mean_free_path_along_best_axis_1e-16_ohm_m2": 18.9, "resistivity_times_mean_free_path_along_worst_axis_1e-16_ohm_m2": 37.0}, "structure": {"cell": {"a": 5.34, "c": 3.918}, "sites": [["La", "2e", 0, 0.5, 0.5], ["Mn", "1a", 0, 0, 0], ["Zn", "1c", 0.5, 0.5, 0], ["C", "1b", 0, 0, 0.5]], "relaxed_in": "r²SCAN", "starting_structure": "a calculated one from the Alexandria database"}, "ground_state": {"method": "r²SCAN", "program": "dft", "energy_above_hull_meV_per_atom": 23, "magnetic_order": "antiferromagnetic"}, "notes_on_the_results": {"notes": ["The plasma frequency is 2.80 eV in the ab plane and 1.89 along c, with a root mean square of 2.54. On their own k-mesh, these sums have 0.75 states per eV and atom at the Fermi level.", "The resistivity times λ is 18.9 × 10⁻¹⁶ Ω m² in the ab plane and 37.0 along c, with a harmonic mean of 22.6."]}, "run_times": {"this_property": ["r²SCAN single point with band energies, 3 runs (10 atoms, 392 k-points, spin-polarised): from 22 s (bands at 100 k-points) to 55 s (bands at 320 k-points) on 16 vCPUs (Intel Xeon), summing to 1.7 min.", "BoltzTraP2, band interpolation and Boltzmann transport, 2 runs (10 atoms): 4 s (10 bands, 48 irreducible k-points) and 4 s (12 bands, 100 irreducible k-points) on 4 vCPUs (AMD EPYC).", "Together these used 27 vCPU-minutes."]}}